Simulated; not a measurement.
{"formula": "Hf2(CN2)N2", "space_group": "P-3m1", "property": "elastic stiffness", "method": {"name": "r²SCAN, from the stresses under strains of about 1% with the atoms relaxed, at 0 K", "program": "dft", "known_error": "In our tests of r²SCAN on semiconductors and insulators without moments, the bulk modulus was typically 6% from the measured one (167 crystals), and the shear modulus 4%, mostly too high (57)."}, "notes": ["The constants are the independent ones, in Voigt's notation, with x along a and y in the plane of a and b.", "The first three moduli are a polycrystal's, as Hill's means of Reuss's and Voigt's bounds, and they give the sound speeds and the Debye temperature. The hydrostatic bulk modulus is a single crystal's, in the limit of zero pressure. The minimum conductivity is Cahill's estimate of what vibrations alone would carry in the same solid fully disordered, at high temperature, and isn't the crystal's.", "An elastically stable crystal can still have unstable vibrations.", "The values leave out spin–orbit coupling.", "The remaining notes are on the crystal's structure and ground state.", "The gap in r²SCAN is typically 20 to 30% too narrow, by our tests."], "caution": "Some of these results are doubtful; see the notes after them.", "structure": {"cell": {"a": 3.515, "c": 8.041}, "sites": [["Hf", "2d", "1/3", "2/3", 0.3358], ["C", "1a", 0, 0, 0], ["N", "2c", 0, 0, 0.1524], ["N", "2d", "1/3", "2/3", 0.6057]], "relaxed_in": "r²SCAN", "starting_structure": "a calculated one, made by putting other elements into a structure from the Materials Project or the Crystallography Open Database and relaxing it with the learned potential PET-OMat"}, "values": {"bulk_modulus_GPa": 179, "shear_modulus_GPa": 32.1, "young_modulus_GPa": 90.8, "poisson_ratio": 0.42, "elastically_stable": true, "elastic_constants_GPa": {"C11": 236, "C12": 166, "C13": 117, "C33": 345, "C44": 14.1, "C14": -2.7}, "density_g_per_cm3": 8.21, "hydrostatic_bulk_modulus_GPa": 178, "bulk_modulus_bounds_GPa": [178, 180], "shear_modulus_bounds_GPa": [23.6, 40.5], "universal_anisotropy_index": 3.6, "bulk_over_shear_modulus": 5.58, "young_moduli_along_x_y_z_GPa": [114, 114, 277], "linear_compressibilities_along_x_y_z_per_TPa": [2.04, 2.04, 1.52], "longitudinal_sound_speed_km_per_s": 5.2, "transverse_sound_speed_km_per_s": 1.98, "mean_sound_speed_km_per_s": 2.24, "debye_temperature_K": 289, "minimum_lattice_thermal_conductivity_W_per_m_K": 0.96}, "ground_state": {"method": "r²SCAN", "program": "dft", "energy_above_hull_meV_per_atom": 0, "magnetic_order": "none"}, "notes_on_the_results": {"notes": ["The crystal is so anisotropic that its polycrystal's shear modulus, and what follows from that, is only a rough guide."]}, "run_times": {"this_property": ["r²SCAN relaxation in a fixed cell for the elastic constants, 5 runs (7 atoms, 243 k-points): from 7 s (1 step) to 47 s (5 steps) on 4 vCPUs, summing to 2.5 min."]}}